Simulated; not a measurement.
{"material": "amorphous Ba₀.₇Si₀.₃O₁.₃ on GaN", "family": "amorphous insulators on GaN and silicon carbide", "design": {"channel": "GaN", "host": "Ba", "guest": "Si", "share": 0.3, "nitrogen": 0}, "what": "one periodic stack of amorphous Ba₀.₇Si₀.₃O₁.₃ and GaN(0001), with two interfaces", "formula": "Ba31Ga120H18N120O66Si13", "method": "Quenched from the melt with the learned potential PET-MAD, and partly relaxed in r²SCAN with the channel's inner planes held. The barriers use this stack's line-up, HSE06 edges for the channel, and dielectric-dependent PBE0 edges for the vibrating glass. The channel is two mirrored halves, whose backs are capped with hydrogen and face each other across a gap.", "check_against_measurements": {"summary": "Barriers for holes were compared with 18 photoemission values from three groups, mostly of simple oxides on GaN. A change of insulator within one group's values was 0.63 eV off, against 1.03 eV for predicting no change, but among the metal oxides alone it was hardly better than predicting no change. Barriers for electrons failed the same check (1.6 eV off, no better than no change), and oxynitrides, the interface's own dipole and the other properties are unchecked.", "properties": {"barrier for holes": {"bar": "missed, with an error in a change of 0.63 eV, where 0.5 was allowed and predicting no change gives 1.03", "least_change_taken_as_resolved": "0.65 eV"}}, "failed": {"barrier for electrons": "an error in a change of 1.63 eV, against a bar of 0.50 and 1.60 for predicting no change"}}, "known_limit": "Against 12 measured cases on GaN and SiC, ten of this method's conduction edges were within about 0.8 eV, as often high as low. MgO's was about 3 eV too low, and that of an oxide of Al and Ti 1.5 eV too high. So a change in the barrier for electrons between insulators was no better than predicting none.", "caveats": ["By our own rule, a cell is partly crystallised if its cations' strongest Bragg peak is over half a perfect crystal's. Glassy ones have 0.15 to 0.4 of it, and some lie between.", "The hybrid's gaps of these glasses can miss those of real films by about 2 eV either way. Silica's is 9.9 eV against a measured 8.9 (Afanas'ev and Stesmans, 2000), and MgO's barriers on GaN are 2.3 eV for holes and 0.1 for electrons, against a measured 1.2 and 2.8 (Supardan and colleagues, 2019)."], "quench_ps": 13.8, "partly_crystallised": false, "strongest_bragg_peak_of_the_cations": 0.177, "barriers_ev": {"electrons": 1.207, "holes": 1.119}, "r2scan_gap_at_one_k_point_ev": 2.133, "largest_force_left_ev_angstrom": 0.092, "structure_from_learned_potential": {"lattice_angstrom": [[9.567, 5.524, 0.0], [-9.567, 5.524, 0.0], [0.0, 0.0, 51.043]], "sites_fractional": [["Ga", 0.0004, 0.4983, 0.5481], ["Ga", 0.161, 0.8276, 0.5479], ["Ga", 0.0, 0.9994, 0.5482], ["Ga", 0.1696, 0.3345, 0.5495], ["Ga", 0.3317, 0.6708, 0.551], ["Ga", 0.3335, 0.1656, 0.5509], ["Ga", 0.5009, 0.4965, 0.5525], ["Ga", 0.6712, 0.8319, 0.5524], ["Ga", 0.5043, 0.9972, 0.5478], ["Ga", 0.6667, 0.3298, 0.5491], ["Ga", 0.8312, 0.6616, 0.5508], ["Ga", 0.8343, 0.1652, 0.5493], ["N", 0.1653, 0.6645, 0.5358], ["N", 0.3327, 0.9975, 0.5385], ["N", 0.1694, 0.1671, 0.5368], ["N", 0.3352, 0.5022, 0.5385], ["N", 0.5045, 0.8309, 0.5373], ["N", 0.4989, 0.3292, 0.5379], ["N", 0.6668, 0.6631, 0.5383], ["N", 0.8335, 0.9995, 0.5374], ["N", 0.6692, 0.1657, 0.5358], ["N", 0.8318, 0.4971, 0.537], ["N", 0.9949, 0.8305, 0.5367], ["N", 0.0016, 0.3317, 0.5374], ["Ga", 0.1673, 0.6663, 0.4983], ["Ga", 0.3334, 0.0003, 0.4991], ["Ga", 0.1675, 0.167, 0.4987], ["Ga", 0.3344, 0.5009, 0.4998], ["Ga", 0.501, 0.8322, 0.4992], ["Ga", 0.4997, 0.3333, 0.4994], ["Ga", 0.6665, 0.6662, 0.4999], ["Ga", 0.8323, 0.9992, 0.4991], ["Ga", 0.6674, 0.167, 0.4983], ["Ga", 0.8329, 0.5, 0.4988], ["Ga", 0.9984, 0.8323, 0.4986], ["Ga", 0.0003, 0.3329, 0.4988], ["N", 0.0, 0.5, 0.4863], ["N", 0.1667, 0.8333, 0.4863], ["N", 0.0, 0.0, 0.4863], ["N", 0.1667, 0.3333, 0.4863], ["N", 0.3333, 0.6667, 0.4863], ["N", 0.3333, 0.1667, 0.4863], ["N", 0.5, 0.5, 0.4863], ["N", 0.6667, 0.8333, 0.4863], ["N", 0.5, 0.0, 0.4863], ["N", 0.6667, 0.3333, 0.4863], ["N", 0.8333, 0.6667, 0.4863], ["N", 0.8333, 0.1667, 0.4863], ["Ga", 0.0, 0.5, 0.4479], ["Ga", 0.1667, 0.8333, 0.4479], ["Ga", 0.0, 0.0, 0.4479], ["Ga", 0.1667, 0.3333, 0.4479], ["Ga", 0.3333, 0.6667, 0.4479], ["Ga", 0.3333, 0.1667, 0.4479], ["Ga", 0.5, 0.5, 0.4479], ["Ga", 0.6667, 0.8333, 0.4479], ["Ga", 0.5, 0.0, 0.4479], ["Ga", 0.6667, 0.3333, 0.4479], ["Ga", 0.8333, 0.6667, 0.4479], ["Ga", 0.8333, 0.1667, 0.4479], ["N", 0.1667, 0.6667, 0.4354], ["N", 0.3333, 1.0, 0.4354], ["N", 0.1667, 0.1667, 0.4354], ["N", 0.3333, 0.5, 0.4354], ["N", 0.5, 0.8333, 0.4354], ["N", 0.5, 0.3333, 0.4354], ["N", 0.6667, 0.6667, 0.4354], ["N", 0.8333, 1.0, 0.4354], ["N", 0.6667, 0.1667, 0.4354], ["N", 0.8333, 0.5, 0.4354], ["N", 0.0, 0.8333, 0.4354], ["N", 1.0, 0.3333, 0.4354], ["Ga", 0.1667, 0.6667, 0.397], ["Ga", 0.3333, 1.0, 0.397], ["Ga", 0.1667, 0.1667, 0.397], ["Ga", 0.3333, 0.5, 0.397], ["Ga", 0.5, 0.8333, 0.397], ["Ga", 0.5, 0.3333, 0.397], ["Ga", 0.6667, 0.6667, 0.397], ["Ga", 0.8333, 1.0, 0.397], ["Ga", 0.6667, 0.1667, 0.397], ["Ga", 0.8333, 0.5, 0.397], ["Ga", 0.0, 0.8333, 0.397], ["Ga", 1.0, 0.3333, 0.397], ["N", 0.0, 0.5, 0.3845], ["N", 0.1667, 0.8333, 0.3845], ["N", 0.0, 0.0, 0.3845], ["N", 0.1667, 0.3333, 0.3845], ["N", 0.3333, 0.6667, 0.3845], ["N", 0.3333, 0.1667, 0.3845], ["N", 0.5, 0.5, 0.3845], ["N", 0.6667, 0.8333, 0.3845], ["N", 0.5, 0.0, 0.3845], ["N", 0.6667, 0.3333, 0.3845], ["N", 0.8333, 0.6667, 0.3845], ["N", 0.8333, 0.1667, 0.3845], ["Ga", 0.0, 0.5, 0.3462], ["Ga", 0.1667, 0.8333, 0.3462], ["Ga", 0.0, 0.0, 0.3462], ["Ga", 0.1667, 0.3333, 0.3462], ["Ga", 0.3333, 0.6667, 0.3462], ["Ga", 0.3333, 0.1667, 0.3462], ["Ga", 0.5, 0.5, 0.3462], ["Ga", 0.6667, 0.8333, 0.3462], ["Ga", 0.5, 0.0, 0.3462], ["Ga", 0.6667, 0.3333, 0.3462], ["Ga", 0.8333, 0.6667, 0.3462], ["Ga", 0.8333, 0.1667, 0.3462], ["N", 0.1667, 0.6667, 0.3336], ["N", 0.3333, 1.0, 0.3336], ["N", 0.1667, 0.1667, 0.3336], ["N", 0.3333, 0.5, 0.3336], ["N", 0.5, 0.8333, 0.3336], ["N", 0.5, 0.3333, 0.3336], ["N", 0.6667, 0.6667, 0.3336], ["N", 0.8333, 1.0, 0.3336], ["N", 0.6667, 0.1667, 0.3336], ["N", 0.8333, 0.5, 0.3336], ["N", 0.0, 0.8333, 0.3336], ["N", 1.0, 0.3333, 0.3336], ["H", 0.3333, 1.0, 0.3136], ["H", 0.1667, 0.1667, 0.3136], ["H", 0.3333, 0.5, 0.3136], ["H", 0.5, 0.8333, 0.3136], ["H", 0.6667, 0.6667, 0.3136], ["H", 0.6667, 0.1667, 0.3136], ["H", 0.8333, 0.5, 0.3136], ["H", 0.0, 0.8333, 0.3136], ["H", 1.0, 0.3333, 0.3136], ["Ga", 0.0028, 0.5009, 0.9997], ["Ga", 0.1646, 0.8311, 0.0006], ["Ga", 0.0054, 0.0088, 0.9984], ["Ga", 0.1741, 0.3373, 0.0023], ["Ga", 0.3341, 0.6687, 0.0012], ["Ga", 0.3367, 0.1723, 0.0012], ["Ga", 0.5063, 0.5049, 0.0011], ["Ga", 0.6696, 0.8338, 0.9975], ["Ga", 0.5023, 0.9999, 0.0002], ["Ga", 0.6686, 0.3318, 0.001], ["Ga", 0.8345, 0.665, 0.9987], ["Ga", 0.8326, 0.1644, 0.0018], ["N", 0.1663, 0.6665, 0.0135], ["N", 0.334, 0.0012, 0.0113], ["N", 0.1704, 0.1691, 0.0136], ["N", 0.339, 0.5056, 0.0136], ["N", 0.5027, 0.8345, 0.012], ["N", 0.5047, 0.3363, 0.0131], ["N", 0.6711, 0.6696, 0.0124], ["N", 0.8349, 0.999, 0.0122], ["N", 0.6664, 0.165, 0.0139], ["N", 0.8362, 0.4986, 0.0123], ["N", 0.0007, 0.8371, 0.0114], ["N", 0.0028, 0.3339, 0.0119], ["Ga", 0.1665, 0.6665, 0.0513], ["Ga", 0.3336, 0.0, 0.0505], ["Ga", 0.1664, 0.166, 0.0513], ["Ga", 0.3346, 0.5012, 0.0514], ["Ga", 0.5014, 0.8337, 0.0505], ["Ga", 0.5009, 0.334, 0.0512], ["Ga", 0.6678, 0.6677, 0.0505], ["Ga", 0.8334, 0.9988, 0.0504], ["Ga", 0.6664, 0.1664, 0.0515], ["Ga", 0.8339, 0.5003, 0.0506], ["Ga", 0.9996, 0.834, 0.0501], ["Ga", 0.0003, 0.3338, 0.0509], ["N", 0.0, 0.5, 0.0634], ["N", 0.1667, 0.8333, 0.0634], ["N", 0.0, 0.0, 0.0634], ["N", 0.1667, 0.3333, 0.0634], ["N", 0.3333, 0.6667, 0.0634], ["N", 0.3333, 0.1667, 0.0634], ["N", 0.5, 0.5, 0.0634], ["N", 0.6667, 0.8333, 0.0634], ["N", 0.5, 0.0, 0.0634], ["N", 0.6667, 0.3333, 0.0634], ["N", 0.8333, 0.6667, 0.0634], ["N", 0.8333, 0.1667, 0.0634], ["Ga", 0.0, 0.5, 0.1018], ["Ga", 0.1667, 0.8333, 0.1018], ["Ga", 0.0, 0.0, 0.1018], ["Ga", 0.1667, 0.3333, 0.1018], ["Ga", 0.3333, 0.6667, 0.1018], ["Ga", 0.3333, 0.1667, 0.1018], ["Ga", 0.5, 0.5, 0.1018], ["Ga", 0.6667, 0.8333, 0.1018], ["Ga", 0.5, 0.0, 0.1018], ["Ga", 0.6667, 0.3333, 0.1018], ["Ga", 0.8333, 0.6667, 0.1018], ["Ga", 0.8333, 0.1667, 0.1018], ["N", 0.1667, 0.6667, 0.1143], ["N", 0.3333, 1.0, 0.1143], ["N", 0.1667, 0.1667, 0.1143], ["N", 0.3333, 0.5, 0.1143], ["N", 0.5, 0.8333, 0.1143], ["N", 0.5, 0.3333, 0.1143], ["N", 0.6667, 0.6667, 0.1143], ["N", 0.8333, 1.0, 0.1143], ["N", 0.6667, 0.1667, 0.1143], ["N", 0.8333, 0.5, 0.1143], ["N", 0.0, 0.8333, 0.1143], ["N", 1.0, 0.3333, 0.1143], ["Ga", 0.1667, 0.6667, 0.1526], ["Ga", 0.3333, 1.0, 0.1526], ["Ga", 0.1667, 0.1667, 0.1526], ["Ga", 0.3333, 0.5, 0.1526], ["Ga", 0.5, 0.8333, 0.1526], ["Ga", 0.5, 0.3333, 0.1526], ["Ga", 0.6667, 0.6667, 0.1526], ["Ga", 0.8333, 1.0, 0.1526], ["Ga", 0.6667, 0.1667, 0.1526], ["Ga", 0.8333, 0.5, 0.1526], ["Ga", 0.0, 0.8333, 0.1526], ["Ga", 1.0, 0.3333, 0.1526], ["N", 0.0, 0.5, 0.1652], ["N", 0.1667, 0.8333, 0.1652], ["N", 0.0, 0.0, 0.1652], ["N", 0.1667, 0.3333, 0.1652], ["N", 0.3333, 0.6667, 0.1652], ["N", 0.3333, 0.1667, 0.1652], ["N", 0.5, 0.5, 0.1652], ["N", 0.6667, 0.8333, 0.1652], ["N", 0.5, 0.0, 0.1652], ["N", 0.6667, 0.3333, 0.1652], ["N", 0.8333, 0.6667, 0.1652], ["N", 0.8333, 0.1667, 0.1652], ["Ga", 0.0, 0.5, 0.2035], ["Ga", 0.1667, 0.8333, 0.2035], ["Ga", 0.0, 0.0, 0.2035], ["Ga", 0.1667, 0.3333, 0.2035], ["Ga", 0.3333, 0.6667, 0.2035], ["Ga", 0.3333, 0.1667, 0.2035], ["Ga", 0.5, 0.5, 0.2035], ["Ga", 0.6667, 0.8333, 0.2035], ["Ga", 0.5, 0.0, 0.2035], ["Ga", 0.6667, 0.3333, 0.2035], ["Ga", 0.8333, 0.6667, 0.2035], ["Ga", 0.8333, 0.1667, 0.2035], ["N", 0.1667, 0.6667, 0.2161], ["N", 0.3333, 1.0, 0.2161], ["N", 0.1667, 0.1667, 0.2161], ["N", 0.3333, 0.5, 0.2161], ["N", 0.5, 0.8333, 0.2161], ["N", 0.5, 0.3333, 0.2161], ["N", 0.6667, 0.6667, 0.2161], ["N", 0.8333, 1.0, 0.2161], ["N", 0.6667, 0.1667, 0.2161], ["N", 0.8333, 0.5, 0.2161], ["N", 0.0, 0.8333, 0.2161], ["N", 1.0, 0.3333, 0.2161], ["H", 0.3333, 1.0, 0.2361], ["H", 0.1667, 0.1667, 0.2361], ["H", 0.3333, 0.5, 0.2361], ["H", 0.5, 0.8333, 0.2361], ["H", 0.6667, 0.6667, 0.2361], ["H", 0.6667, 0.1667, 0.2361], ["H", 0.8333, 0.5, 0.2361], ["H", 0.0, 0.8333, 0.2361], ["H", 1.0, 0.3333, 0.2361], ["Si", 0.6478, 0.5567, 0.7363], ["Ba", 0.9799, 0.8817, 0.7075], ["O", 0.3453, 0.2076, 0.9649], ["O", 0.6676, 0.2994, 0.9651], ["Si", 0.3258, 0.0909, 0.8586], ["O", 0.6978, 0.8291, 0.5876], ["Ba", 0.4257, 0.2287, 0.7051], ["O", 0.0997, 0.3244, 0.7136], ["O", 0.7815, 0.7005, 0.7464], ["O", 0.455, 0.8022, 0.781], ["Ba", 0.3445, 0.9163, 0.7421], ["O", 0.3111, 0.6732, 0.965], ["O", 0.5037, 0.4811, 0.5876], ["Ba", 0.4465, 0.416, 0.873], ["O", 0.0267, 0.5529, 0.8186], ["Si", 0.3471, 0.3478, 0.9539], ["O", 0.8367, 0.3437, 0.7599], ["O", 0.0673, 0.1273, 0.6778], ["O", 0.6657, 0.6178, 0.654], ["Ba", 0.4831, 0.665, 0.6112], ["Si", 0.1585, 0.1636, 0.5955], ["O", 0.6673, 0.392, 0.6756], ["Ba", 0.0647, 0.138, 0.7571], ["Ba", 0.4137, 0.3544, 0.7943], ["Ba", 0.2149, 0.7888, 0.6765], ["O", 0.6583, 0.1588, 0.6272], ["O", 0.8315, 0.6443, 0.9637], ["Ba", 0.4857, 0.6706, 0.932], ["O", 0.1573, 0.3044, 0.5863], ["O", 0.1654, 0.8048, 0.9642], ["O", 0.884, 0.6457, 0.6852], ["O", 0.4771, 0.8375, 0.8458], ["Si", 0.0048, 0.6499, 0.5965], ["Ba", 0.2835, 0.6112, 0.8151], ["O", 0.333, 0.2816, 0.6615], ["O", 0.6648, 0.2976, 0.585], ["O", 0.6902, 0.4228, 0.7891], ["O", 0.9082, 0.2474, 0.6755], ["Ba", 0.6367, 0.7748, 0.8208], ["O", 0.4864, 0.4869, 0.9647], ["O", 0.4575, 0.7497, 0.7156], ["O", 0.7377, 0.1779, 0.835], ["O", 0.4508, 0.5184, 0.8296], ["O", 0.1823, 0.9936, 0.6582], ["Ba", 0.8715, 0.8383, 0.9366], ["Ba", 0.1475, 0.7433, 0.8714], ["O", 0.1877, 0.0263, 0.7366], ["Ba", 0.9871, 0.3452, 0.6219], ["O", 0.6631, 0.8208, 0.9621], ["Ba", 0.6201, 0.0241, 0.6719], ["Ba", 0.6479, 0.856, 0.7468], ["Si", 0.1864, 0.1413, 0.6562], ["O", 0.3264, 0.7037, 0.5855], ["O", 0.2463, 0.9732, 0.8354], ["Si", 0.8241, 0.6936, 0.8781], ["Ba", 0.0198, 0.2301, 0.9356], ["O", 0.0235, 0.0236, 0.5844], ["Ba", 0.4293, 0.5955, 0.6792], ["Ba", 0.4934, 0.0205, 0.8105], ["O", 0.1971, 0.3738, 0.7843], ["Ba", 0.2672, 0.5432, 0.7441], ["O", 0.8179, 0.1742, 0.5861], ["Ba", 0.5514, 0.3591, 0.6235], ["Ba", 0.317, 0.0169, 0.9334], ["O", 0.124, 0.1554, 0.6274], ["Ba", 0.9286, 0.2657, 0.8014], ["Si", 0.9873, 0.1953, 0.6953], ["O", 0.301, 0.1595, 0.5885], ["O", 0.9063, 0.0168, 0.7976], ["Si", 0.684, 0.3294, 0.7638], ["O", 0.212, 0.3534, 0.9665], ["O", 0.4256, 0.0128, 0.6964], ["O", 0.8576, 0.6453, 0.5876], ["O", 0.7982, 0.7135, 0.8473], ["O", 0.022, 0.0475, 0.9632], ["O", 0.5493, 0.1743, 0.7641], ["Ba", 0.0117, 0.9848, 0.8397], ["O", 0.1811, 0.6806, 0.921], ["O", 0.5355, 0.0204, 0.5838], ["Si", 0.6695, 0.1595, 0.5957], ["O", 0.3339, 0.3552, 0.9227], ["O", 0.6743, 0.4201, 0.7376], ["O", 0.0021, 0.5113, 0.5846], ["O", 0.879, 0.0619, 0.7139], ["Si", 0.67, 0.161, 0.9536], ["Ba", 0.6067, 0.0585, 0.8745], ["O", 0.236, 0.1675, 0.8647], ["O", 0.9687, 0.8351, 0.8871], ["O", 0.34, 0.0057, 0.884], ["O", 0.8102, 0.1653, 0.9656], ["O", 0.4856, 0.2116, 0.8503], ["O", 0.8585, 0.5646, 0.8809], ["O", 0.0355, 0.6611, 0.6274], ["O", 0.5029, 0.5175, 0.7505], ["O", 0.5236, 0.0243, 0.9634], ["O", 0.0336, 0.5203, 0.9627], ["Ba", 0.819, 0.4817, 0.9302], ["O", 0.1104, 0.6621, 0.7348], ["Ba", 0.9041, 0.4393, 0.7088], ["Ba", 0.3261, 0.8986, 0.6134], ["Ba", 0.9607, 0.6384, 0.7749], ["O", 0.6908, 0.6586, 0.8975], ["O", 0.6875, 0.1765, 0.9223], ["Si", 0.7194, 0.5566, 0.6777], ["Si", 0.1711, 0.6675, 0.9524], ["Ba", 0.7719, 0.4301, 0.837], ["Ba", 0.8735, 0.8359, 0.619], ["O", 0.1227, 0.7988, 0.5834], ["O", 0.6302, 0.5713, 0.7042], ["O", 0.4097, 0.7818, 0.6529]]}, "structure_after_r2scan": {"lattice_angstrom": [[9.567, 5.524, 0.0], [-9.567, 5.524, 0.0], [0.0, 0.0, 51.043]], "sites_fractional": [["Ga", 0.9991, 0.4965, 0.548], ["Ga", 0.1597, 0.8257, 0.548], ["Ga", 0.9982, 0.9973, 0.548], ["Ga", 0.1675, 0.3328, 0.5492], ["Ga", 0.3312, 0.6689, 0.5511], ["Ga", 0.3311, 0.1647, 0.5509], ["Ga", 0.4992, 0.4957, 0.5525], ["Ga", 0.6705, 0.8309, 0.5526], ["Ga", 0.5026, 0.9959, 0.5473], ["Ga", 0.6647, 0.3286, 0.549], ["Ga", 0.8303, 0.6604, 0.5507], ["Ga", 0.8321, 0.1639, 0.5492], ["N", 0.1645, 0.6632, 0.5359], ["N", 0.3307, 0.9965, 0.5385], ["N", 0.1678, 0.1655, 0.5366], ["N", 0.3335, 0.5004, 0.5384], ["N", 0.5036, 0.8299, 0.5372], ["N", 0.497, 0.3281, 0.5379], ["N", 0.6662, 0.662, 0.5382], ["N", 0.8325, 0.9988, 0.5373], ["N", 0.6676, 0.1649, 0.5357], ["N", 0.8306, 0.4956, 0.5369], ["N", 0.9944, 0.829, 0.5367], ["N", 0.9995, 0.3301, 0.5372], ["Ga", 0.1673, 0.6662, 0.4984], ["Ga", 0.333, 0.0002, 0.4992], ["Ga", 0.1673, 0.1669, 0.4987], ["Ga", 0.3342, 0.5008, 0.4998], ["Ga", 0.501, 0.832, 0.4993], ["Ga", 0.4994, 0.3332, 0.4995], ["Ga", 0.6665, 0.6661, 0.4999], ["Ga", 0.832, 0.9992, 0.4991], ["Ga", 0.6673, 0.167, 0.4982], ["Ga", 0.8327, 0.4999, 0.4988], ["Ga", 0.9983, 0.8321, 0.4987], ["Ga", 0.0, 0.3327, 0.4988], ["N", 0.0, 0.5, 0.4863], ["N", 0.1667, 0.8333, 0.4863], ["N", 0.0, 0.0, 0.4863], ["N", 0.1667, 0.3333, 0.4863], ["N", 0.3333, 0.6667, 0.4863], ["N", 0.3333, 0.1667, 0.4863], ["N", 0.5, 0.5, 0.4863], ["N", 0.6667, 0.8333, 0.4863], ["N", 0.5, 0.0, 0.4863], ["N", 0.6667, 0.3333, 0.4863], ["N", 0.8333, 0.6667, 0.4863], ["N", 0.8333, 0.1667, 0.4863], ["Ga", 0.0, 0.5, 0.4479], ["Ga", 0.1667, 0.8333, 0.4479], ["Ga", 0.0, 0.0, 0.4479], ["Ga", 0.1667, 0.3333, 0.4479], ["Ga", 0.3333, 0.6667, 0.4479], ["Ga", 0.3333, 0.1667, 0.4479], ["Ga", 0.5, 0.5, 0.4479], ["Ga", 0.6667, 0.8333, 0.4479], ["Ga", 0.5, 0.0, 0.4479], ["Ga", 0.6667, 0.3333, 0.4479], ["Ga", 0.8333, 0.6667, 0.4479], ["Ga", 0.8333, 0.1667, 0.4479], ["N", 0.1667, 0.6667, 0.4354], ["N", 0.3333, 1.0, 0.4354], ["N", 0.1667, 0.1667, 0.4354], ["N", 0.3333, 0.5, 0.4354], ["N", 0.5, 0.8333, 0.4354], ["N", 0.5, 0.3333, 0.4354], ["N", 0.6667, 0.6667, 0.4354], ["N", 0.8333, 1.0, 0.4354], ["N", 0.6667, 0.1667, 0.4354], ["N", 0.8333, 0.5, 0.4354], ["N", 0.0, 0.8333, 0.4354], ["N", 1.0, 0.3333, 0.4354], ["Ga", 0.1667, 0.6667, 0.397], ["Ga", 0.3333, 1.0, 0.397], ["Ga", 0.1667, 0.1667, 0.397], ["Ga", 0.3333, 0.5, 0.397], ["Ga", 0.5, 0.8333, 0.397], ["Ga", 0.5, 0.3333, 0.397], ["Ga", 0.6667, 0.6667, 0.397], ["Ga", 0.8333, 1.0, 0.397], ["Ga", 0.6667, 0.1667, 0.397], ["Ga", 0.8333, 0.5, 0.397], ["Ga", 0.0, 0.8333, 0.397], ["Ga", 1.0, 0.3333, 0.397], ["N", 0.0, 0.5, 0.3845], ["N", 0.1667, 0.8333, 0.3845], ["N", 0.0, 0.0, 0.3845], ["N", 0.1667, 0.3333, 0.3845], ["N", 0.3333, 0.6667, 0.3845], ["N", 0.3333, 0.1667, 0.3845], ["N", 0.5, 0.5, 0.3845], ["N", 0.6667, 0.8333, 0.3845], ["N", 0.5, 0.0, 0.3845], ["N", 0.6667, 0.3333, 0.3845], ["N", 0.8333, 0.6667, 0.3845], ["N", 0.8333, 0.1667, 0.3845], ["Ga", 0.0, 0.5, 0.3462], ["Ga", 0.1667, 0.8333, 0.3462], ["Ga", 0.0, 0.0, 0.3462], ["Ga", 0.1667, 0.3333, 0.3462], ["Ga", 0.3333, 0.6667, 0.3462], ["Ga", 0.3333, 0.1667, 0.3462], ["Ga", 0.5, 0.5, 0.3462], ["Ga", 0.6667, 0.8333, 0.3462], ["Ga", 0.5, 0.0, 0.3462], ["Ga", 0.6667, 0.3333, 0.3462], ["Ga", 0.8333, 0.6667, 0.3462], ["Ga", 0.8333, 0.1667, 0.3462], ["N", 0.1667, 0.6667, 0.3336], ["N", 0.3333, 1.0, 0.3336], ["N", 0.1667, 0.1667, 0.3336], ["N", 0.3333, 0.5, 0.3336], ["N", 0.5, 0.8333, 0.3336], ["N", 0.5, 0.3333, 0.3336], ["N", 0.6667, 0.6667, 0.3336], ["N", 0.8333, 1.0, 0.3336], ["N", 0.6667, 0.1667, 0.3336], ["N", 0.8333, 0.5, 0.3336], ["N", 0.0, 0.8333, 0.3336], ["N", 1.0, 0.3333, 0.3336], ["H", 0.3333, 1.0, 0.3136], ["H", 0.1667, 0.1667, 0.3136], ["H", 0.3333, 0.5, 0.3136], ["H", 0.5, 0.8333, 0.3136], ["H", 0.6667, 0.6667, 0.3136], ["H", 0.6667, 0.1667, 0.3136], ["H", 0.8333, 0.5, 0.3136], ["H", 0.0, 0.8333, 0.3136], ["H", 1.0, 0.3333, 0.3136], ["Ga", 0.0017, 0.5027, 0.9993], ["Ga", 0.1635, 0.8323, 0.0008], ["Ga", 0.0064, 0.0105, 0.9979], ["Ga", 0.1728, 0.3391, 0.0025], ["Ga", 0.3329, 0.6699, 0.0012], ["Ga", 0.3371, 0.1766, 0.0011], ["Ga", 0.5055, 0.5077, 0.0009], ["Ga", 0.6677, 0.8357, 0.9975], ["Ga", 0.5014, 0.0026, 0.9993], ["Ga", 0.6688, 0.3346, 0.0009], ["Ga", 0.8343, 0.6678, 0.9983], ["Ga", 0.8308, 0.1653, 0.0015], ["N", 0.1652, 0.6674, 0.0135], ["N", 0.3336, 0.0041, 0.0109], ["N", 0.1701, 0.1713, 0.0136], ["N", 0.3383, 0.5073, 0.0137], ["N", 0.5012, 0.8372, 0.0118], ["N", 0.5054, 0.3397, 0.013], ["N", 0.6705, 0.6718, 0.0123], ["N", 0.8353, 0.001, 0.0119], ["N", 0.6653, 0.1666, 0.0136], ["N", 0.8363, 0.5014, 0.0121], ["N", 0.0003, 0.8388, 0.0115], ["N", 0.0012, 0.3353, 0.0117], ["Ga", 0.1662, 0.6664, 0.0513], ["Ga", 0.3337, 0.0005, 0.0504], ["Ga", 0.1662, 0.1661, 0.0513], ["Ga", 0.3346, 0.5015, 0.0515], ["Ga", 0.5011, 0.8343, 0.0504], ["Ga", 0.5011, 0.3346, 0.0511], ["Ga", 0.6678, 0.668, 0.0504], ["Ga", 0.8335, 0.9991, 0.0502], ["Ga", 0.6661, 0.1664, 0.0513], ["Ga", 0.834, 0.5009, 0.0505], ["Ga", 0.9993, 0.8342, 0.0501], ["Ga", 0.9999, 0.3339, 0.0508], ["N", 0.0, 0.5, 0.0634], ["N", 0.1667, 0.8333, 0.0634], ["N", 0.0, 0.0, 0.0634], ["N", 0.1667, 0.3333, 0.0634], ["N", 0.3333, 0.6667, 0.0634], ["N", 0.3333, 0.1667, 0.0634], ["N", 0.5, 0.5, 0.0634], ["N", 0.6667, 0.8333, 0.0634], ["N", 0.5, 0.0, 0.0634], ["N", 0.6667, 0.3333, 0.0634], ["N", 0.8333, 0.6667, 0.0634], ["N", 0.8333, 0.1667, 0.0634], ["Ga", 0.0, 0.5, 0.1018], ["Ga", 0.1667, 0.8333, 0.1018], ["Ga", 0.0, 0.0, 0.1018], ["Ga", 0.1667, 0.3333, 0.1018], ["Ga", 0.3333, 0.6667, 0.1018], ["Ga", 0.3333, 0.1667, 0.1018], ["Ga", 0.5, 0.5, 0.1018], ["Ga", 0.6667, 0.8333, 0.1018], ["Ga", 0.5, 0.0, 0.1018], ["Ga", 0.6667, 0.3333, 0.1018], ["Ga", 0.8333, 0.6667, 0.1018], ["Ga", 0.8333, 0.1667, 0.1018], ["N", 0.1667, 0.6667, 0.1143], ["N", 0.3333, 1.0, 0.1143], ["N", 0.1667, 0.1667, 0.1143], ["N", 0.3333, 0.5, 0.1143], ["N", 0.5, 0.8333, 0.1143], ["N", 0.5, 0.3333, 0.1143], ["N", 0.6667, 0.6667, 0.1143], ["N", 0.8333, 1.0, 0.1143], ["N", 0.6667, 0.1667, 0.1143], ["N", 0.8333, 0.5, 0.1143], ["N", 0.0, 0.8333, 0.1143], ["N", 1.0, 0.3333, 0.1143], ["Ga", 0.1667, 0.6667, 0.1526], ["Ga", 0.3333, 1.0, 0.1526], ["Ga", 0.1667, 0.1667, 0.1526], ["Ga", 0.3333, 0.5, 0.1526], ["Ga", 0.5, 0.8333, 0.1526], ["Ga", 0.5, 0.3333, 0.1526], ["Ga", 0.6667, 0.6667, 0.1526], ["Ga", 0.8333, 1.0, 0.1526], ["Ga", 0.6667, 0.1667, 0.1526], ["Ga", 0.8333, 0.5, 0.1526], ["Ga", 0.0, 0.8333, 0.1526], ["Ga", 1.0, 0.3333, 0.1526], ["N", 0.0, 0.5, 0.1652], ["N", 0.1667, 0.8333, 0.1652], ["N", 0.0, 0.0, 0.1652], ["N", 0.1667, 0.3333, 0.1652], ["N", 0.3333, 0.6667, 0.1652], ["N", 0.3333, 0.1667, 0.1652], ["N", 0.5, 0.5, 0.1652], ["N", 0.6667, 0.8333, 0.1652], ["N", 0.5, 0.0, 0.1652], ["N", 0.6667, 0.3333, 0.1652], ["N", 0.8333, 0.6667, 0.1652], ["N", 0.8333, 0.1667, 0.1652], ["Ga", 0.0, 0.5, 0.2035], ["Ga", 0.1667, 0.8333, 0.2035], ["Ga", 0.0, 0.0, 0.2035], ["Ga", 0.1667, 0.3333, 0.2035], ["Ga", 0.3333, 0.6667, 0.2035], ["Ga", 0.3333, 0.1667, 0.2035], ["Ga", 0.5, 0.5, 0.2035], ["Ga", 0.6667, 0.8333, 0.2035], ["Ga", 0.5, 0.0, 0.2035], ["Ga", 0.6667, 0.3333, 0.2035], ["Ga", 0.8333, 0.6667, 0.2035], ["Ga", 0.8333, 0.1667, 0.2035], ["N", 0.1667, 0.6667, 0.2161], ["N", 0.3333, 1.0, 0.2161], ["N", 0.1667, 0.1667, 0.2161], ["N", 0.3333, 0.5, 0.2161], ["N", 0.5, 0.8333, 0.2161], ["N", 0.5, 0.3333, 0.2161], ["N", 0.6667, 0.6667, 0.2161], ["N", 0.8333, 1.0, 0.2161], ["N", 0.6667, 0.1667, 0.2161], ["N", 0.8333, 0.5, 0.2161], ["N", 0.0, 0.8333, 0.2161], ["N", 1.0, 0.3333, 0.2161], ["H", 0.3333, 1.0, 0.2361], ["H", 0.1667, 0.1667, 0.2361], ["H", 0.3333, 0.5, 0.2361], ["H", 0.5, 0.8333, 0.2361], ["H", 0.6667, 0.6667, 0.2361], ["H", 0.6667, 0.1667, 0.2361], ["H", 0.8333, 0.5, 0.2361], ["H", 0.0, 0.8333, 0.2361], ["H", 1.0, 0.3333, 0.2361], ["Si", 0.6263, 0.5533, 0.736], ["Ba", 0.9545, 0.8751, 0.7068], ["O", 0.3487, 0.2193, 0.965], ["O", 0.6723, 0.3075, 0.965], ["Si", 0.304, 0.1139, 0.8582], ["O", 0.6979, 0.8274, 0.5875], ["Ba", 0.4015, 0.2259, 0.7065], ["O", 0.0864, 0.3206, 0.7134], ["O", 0.7581, 0.6975, 0.7463], ["O", 0.4425, 0.8106, 0.7853], ["Ba", 0.3215, 0.9043, 0.7401], ["O", 0.307, 0.6728, 0.965], ["O", 0.4991, 0.4813, 0.5876], ["Ba", 0.435, 0.4359, 0.8732], ["O", 0.9942, 0.5394, 0.8141], ["Si", 0.3445, 0.3563, 0.9539], ["O", 0.8018, 0.3197, 0.7582], ["O", 0.0529, 0.1253, 0.6775], ["O", 0.6465, 0.6105, 0.6537], ["Ba", 0.4894, 0.6667, 0.6123], ["Si", 0.1506, 0.1593, 0.5953], ["O", 0.6467, 0.384, 0.676], ["Ba", 0.0463, 0.1342, 0.757], ["Ba", 0.3987, 0.367, 0.7962], ["Ba", 0.1758, 0.7736, 0.674], ["O", 0.6495, 0.1539, 0.627], ["O", 0.8314, 0.6527, 0.9632], ["Ba", 0.4803, 0.6803, 0.9315], ["O", 0.1477, 0.2982, 0.5855], ["O", 0.1623, 0.8053, 0.9645], ["O", 0.8656, 0.6384, 0.6841], ["O", 0.4197, 0.8366, 0.8511], ["Si", 0.0022, 0.6444, 0.5964], ["Ba", 0.2546, 0.611, 0.8151], ["O", 0.3181, 0.2463, 0.6604], ["O", 0.6572, 0.2948, 0.5849], ["O", 0.6634, 0.4031, 0.7894], ["O", 0.8915, 0.2418, 0.6756], ["Ba", 0.6086, 0.7979, 0.8265], ["O", 0.4829, 0.4966, 0.9645], ["O", 0.4495, 0.7597, 0.7183], ["O", 0.7065, 0.168, 0.8353], ["O", 0.4335, 0.5383, 0.8299], ["O", 0.1261, 0.9623, 0.6556], ["Ba", 0.8612, 0.8446, 0.9363], ["Ba", 0.1573, 0.7692, 0.8722], ["O", 0.1592, 0.014, 0.7365], ["Ba", 0.9772, 0.3326, 0.6217], ["O", 0.657, 0.8258, 0.9621], ["Ba", 0.5964, 0.0246, 0.6732], ["Ba", 0.638, 0.86, 0.7513], ["Si", 0.1617, 0.123, 0.6554], ["O", 0.3291, 0.6995, 0.5857], ["O", 0.2306, 0.9918, 0.8355], ["Si", 0.8142, 0.7019, 0.8777], ["Ba", 0.0173, 0.2372, 0.9356], ["O", 0.0199, 0.0161, 0.5841], ["Ba", 0.4187, 0.6074, 0.6816], ["Ba", 0.467, 0.0316, 0.8103], ["O", 0.1746, 0.3723, 0.7845], ["Ba", 0.2456, 0.5355, 0.744], ["O", 0.8111, 0.172, 0.5857], ["Ba", 0.5355, 0.3483, 0.6236], ["Ba", 0.2933, 0.0213, 0.9349], ["O", 0.1098, 0.1544, 0.6268], ["Ba", 0.9006, 0.2623, 0.8007], ["Si", 0.9727, 0.1911, 0.6952], ["O", 0.2957, 0.1593, 0.5886], ["O", 0.8706, 0.0093, 0.7963], ["Si", 0.6549, 0.3168, 0.763], ["O", 0.2071, 0.3561, 0.9667], ["O", 0.3896, 0.0057, 0.6948], ["O", 0.8574, 0.6431, 0.5871], ["O", 0.7734, 0.7107, 0.8472], ["O", 0.0276, 0.0468, 0.9625], ["O", 0.514, 0.1665, 0.7616], ["Ba", 0.9891, 0.9838, 0.8379], ["O", 0.1834, 0.6883, 0.921], ["O", 0.5306, 0.0183, 0.5833], ["Si", 0.6627, 0.1574, 0.5956], ["O", 0.3271, 0.3611, 0.9228], ["O", 0.6585, 0.4209, 0.738], ["O", 0.9999, 0.5062, 0.5845], ["O", 0.8659, 0.0592, 0.7142], ["Si", 0.6694, 0.1674, 0.9531], ["Ba", 0.5729, 0.0714, 0.8759], ["O", 0.2129, 0.1912, 0.8614], ["O", 0.9484, 0.8537, 0.8858], ["O", 0.3153, 0.0357, 0.885], ["O", 0.806, 0.1642, 0.9652], ["O", 0.4661, 0.2311, 0.8502], ["O", 0.8658, 0.5852, 0.8802], ["O", 0.0286, 0.6534, 0.6275], ["O", 0.4784, 0.5083, 0.7495], ["O", 0.5199, 0.0324, 0.9624], ["O", 0.0298, 0.5221, 0.962], ["Ba", 0.8117, 0.4897, 0.9292], ["O", 0.0876, 0.6473, 0.7329], ["Ba", 0.8772, 0.4246, 0.708], ["Ba", 0.3276, 0.8915, 0.6134], ["Ba", 0.9313, 0.6249, 0.7717], ["O", 0.6806, 0.6556, 0.8978], ["O", 0.6917, 0.1876, 0.9218], ["Si", 0.6996, 0.549, 0.6775], ["Si", 0.1685, 0.6697, 0.9524], ["Ba", 0.7577, 0.4385, 0.8372], ["Ba", 0.876, 0.8292, 0.6199], ["O", 0.1229, 0.793, 0.5836], ["O", 0.6132, 0.5672, 0.7039], ["O", 0.3955, 0.7795, 0.6537]]}, "definitions": "The barrier for holes is the channel's valence edge less the insulator's, and that for electrons is the insulator's conduction edge less the channel's. By our own rule, the glass's valence edge passes over one filled level for every 20 anions, which in oxides usually puts it 0.2 to 0.7 eV under the highest, and with nitrogen can put it further. Its conduction edge passes over up to as many empty levels that are spread over fewer than ten atoms.", "run_times": ["r²SCAN and HSE06 on the channel's crystal (4 atoms): 11 s on 16 vCPUs (Intel Xeon).", "melt, quench and vibrations of the glass with PET-MAD, 6 runs (99 atoms): 3,023 to 3,166 s each on 4 vCPUs (AMD EPYC).", "r²SCAN relaxation of the glass in the DFT code, 6 runs (99 atoms): 298 to 809 s each on 16 vCPUs (AMD EPYC, Intel Xeon).", "levels of the glass in the DFT code, once with HSE06 and twice with dielectric-dependent PBE0, 6 runs (99 atoms): 233 to 550 s each on 16 vCPUs (AMD EPYC, Intel Xeon).", "melt and quench of the insulator on the channel with PET-MAD, 10 runs (278 atoms): 773 to 8,882 s each on 16 vCPUs (AMD EPYC, Intel Xeon).", "r²SCAN relaxation of the stack in the DFT code, 10 runs (368 atoms): 432 to 838 s each on 16 vCPUs (AMD EPYC)."]}